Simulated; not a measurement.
{"formula": "Cs2PSe5", "space_group": "P-1", "property": "Seebeck coefficient against doping and temperature", "of": {"carriers": "holes"}, "method": {"name": "Boltzmann equation at a constant relaxation time, on r²SCAN's bands with spin–orbit coupling and without rVV10", "program": "The DFT code and BoltzTraP2 26.3.1", "known_error": "In our only tests with gaps over 1 eV in r²SCAN, on three oxides and TiCoSb, whose gaps reach 2.2 eV, it fell short of all 14 measured coefficients, typically by a third. Our checks add no k-points between the lines that a note describes, so a value can occasionally be off by several times what they show, above all where many bands cross near an edge, as in a supercell."}, "notes": ["Each mass is that of one parabolic band with as many holes and the same conductivity or Seebeck coefficient.", "The values without an axis are for grains of all orientations side by side. In so low a symmetry the axes are the conductivity's principal ones, which are found anew at each doping and temperature.", "While one sign of carrier conducts, the coefficient depends on how the relaxation time changes with energy, and not on its length. The second set of values has scattering in proportion to the density of states, which in doped crystals missed measurements by more, nearly always falling short, and sometimes had the wrong sign.", "The highest power factor is sought among the dopings of 10¹⁷ to 10²¹ per cm³ that give the coefficient the carriers' own sign, and leave the Fermi level within 0.5 eV of the gap.", "Doping only moves the Fermi level in the static crystal's bands, which is crude at 10²¹ per cm³. Phonon drag and polarons are left out, and whether the crystal can be so doped or so heated isn't calculated.", "The remaining notes are on the crystal's structure and ground state.", "The gap in r²SCAN+rVV10 is typically 20 to 30% too narrow, by our tests."], "structure": {"cell": {"a": 7.371, "b": 7.434, "c": 10.161, "alpha": 85.92, "beta": 88.45, "gamma": 86.04}, "sites": [["Cs", "2i", 0.1954, 0.3562, 0.361], ["Cs", "2i", 0.2176, 0.7789, 0.9676], ["P", "2i", 0.2514, 0.2886, 0.7799], ["Se", "2i", 0.0198, 0.1648, 0.7061], ["Se", "2i", 0.2708, 0.276, 0.9956], ["Se", "2i", 0.3069, 0.5421, 0.6732], ["Se", "2i", 0.4006, 0.8936, 0.4586], ["Se", "2i", 0.4897, 0.908, 0.2383]], "relaxed_in": "r²SCAN+rVV10", "starting_structure": "a calculated one from the Materials Project"}, "values": {"net_doping_per_cm3": [1e+18, 1e+19, 1e+20, 1e+21], "seebeck_coefficient_microvolt_per_K": {"300 K": [625, 427, 230, 50], "600 K": [696, 498, 300, 110], "900 K": [742, 545, 347, 155]}, "seebeck_coefficient_with_scattering_by_density_of_states_microvolt_per_K": {"300 K": [591, 393, 195, 6], "600 K": [660, 462, 264, 70], "900 K": [705, 509, 311, 118]}, "seebeck_coefficient_by_axis_microvolt_per_K": {"best conducting": {"300 K": [618, 419, 221, 27], "600 K": [678, 479, 281, 83], "900 K": [719, 521, 323, 128]}, "second": {"300 K": [624, 426, 229, 61], "600 K": [701, 503, 306, 120], "900 K": [746, 548, 350, 159]}, "third": {"300 K": [721, 523, 327, 128], "600 K": [781, 582, 384, 183], "900 K": [812, 618, 419, 218]}}, "conductivity_over_relaxation_time_1e18_per_ohm_m_s": {"300 K": [0.01, 0.1, 0.97, 5.4], "600 K": [0.0054, 0.054, 0.52, 3.6], "900 K": [0.0035, 0.035, 0.34, 2.7]}, "conductivity_over_relaxation_time_by_axis_1e18_per_ohm_m_s": {"best conducting": {"300 K": [0.021, 0.21, 1.9, 9.7], "600 K": [0.0099, 0.098, 0.94, 5.9], "900 K": [0.0058, 0.057, 0.56, 4.1]}, "second": {"300 K": [0.0084, 0.084, 0.79, 4.4], "600 K": [0.0045, 0.045, 0.43, 3.2], "900 K": [0.003, 0.03, 0.29, 2.4]}, "third": {"300 K": [0.0017, 0.017, 0.17, 2.1], "600 K": [0.0018, 0.018, 0.18, 1.8], "900 K": [0.0017, 0.017, 0.17, 1.6]}}, "undoped_seebeck_coefficient_microvolt_per_K": {"900 K": -549}, "undoped_seebeck_coefficient_with_scattering_by_density_of_states_microvolt_per_K": {"900 K": -778}, "undoped_seebeck_coefficient_by_axis_microvolt_per_K": {"best conducting": {"900 K": -918}, "second": {"900 K": -105}, "third": {"900 K": 287}}, "undoped_conductivity_over_relaxation_time_1e18_per_ohm_m_s": {"900 K": 0.00017}, "undoped_conductivity_over_relaxation_time_by_axis_1e18_per_ohm_m_s": {"best conducting": {"900 K": 0.00031}, "second": {"900 K": 0.00015}, "third": {"900 K": 5.8e-05}}, "undoped_carriers_of_each_sign_per_cm3": {"900 K": 1.1e+16}, "fermi_level_below_the_valence_band_top_eV": {"300 K": [-0.14, -0.08, -0.02, 0.07], "600 K": [-0.34, -0.22, -0.1, 0.04], "900 K": [-0.56, -0.38, -0.2, 0.0]}, "conductivity_mass_in_electron_masses": {"300 K": [2.7, 2.8, 2.9, 5.2], "600 K": [5.2, 5.2, 5.4, 7.7], "900 K": [8.1, 8.1, 8.3, 10]}, "seebeck_mass_in_electron_masses": {"300 K": [2.8, 2.8, 2.7, 1.7], "600 K": [2.4, 2.4, 2.4, 2.0], "900 K": [2.3, 2.3, 2.3, 2.1]}, "highest_power_factor_over_relaxation_time_1e10_W_per_m_K2_s": {"300 K": 5.4, "600 K": 6.2, "900 K": 6.9}, "doping_at_that_power_factor_per_cm3": {"300 K": 2e+20, "600 K": 4e+20, "900 K": 6e+20}, "seebeck_coefficient_at_that_power_factor_microvolt_per_K": {"300 K": 188, "600 K": 193, "900 K": 192}, "gap_of_these_bands_eV": 1.72}, "ground_state": {"method": "r²SCAN+rVV10", "program": "dft", "energy_above_hull_meV_per_atom": 1, "magnetic_order": "none"}, "notes_on_the_results": {"notes": ["The bands have a gap of 1.72 eV, against a gap of 1.73 eV without spin–orbit coupling.", "Within 0.3 eV of their top, the valence bands have maxima at the zone-boundary point k = (0.5, 0, 0.5) (one valley), at the zone-boundary point k = (0, 0, 0.5) (one valley, 0.26 eV lower) and at a point near k = (0, 0.29, −0.03) (2 valleys, 0.26 eV lower). Here k is in the reciprocal axes of the conventional cell. Valleys with a barrier of under 15 meV between them count as one. Where two bands cross, the interpolation can make the crossing look like a valley.", "The sums count the calculated bands' states within 1.2 eV of the band edges, with BoltzTraP2's limit on the Fermi function's argument (fd._FD_XMAX) set to 60. For the second set, our script finds the mean squared velocity at each energy in bins of 0.005 meV, on up to eight randomly shifted k-meshes.", "BoltzTraP2 interpolated the bands from 645 k-points that symmetry leaves distinct, and misses further points near the edges by about 1 meV. The crystal's lattice planes lie up to 10.1 Å apart, so each k-point near a band edge was put on a line of 12 across the zone, at right angles to those planes. As a check, the sums were repeated with lines of half as many, and with a Fourier series that is smoother from one line to the next, each time with other random shifts. That changes the given tables of Seebeck coefficients and conductivities by 5% or less, with a coefficient's size taken as at least 86 μV/K and at most 500.", "The undoped values hang on the gap, and the coefficient above all on the assumption that electrons and holes have the same relaxation time. At 900 K they hold only for a perfect crystal, since a real one's defects can outnumber so few carriers. At 300 and 600 K so few carriers cross the gap that they aren't given."]}, "run_times": {"this_property": ["r²SCAN single point, 2 runs (16 atoms): 26 s (18 k-points) and 41 s (75 k-points) on 4 vCPUs.", "r²SCAN single point with band energies, 2 runs (16 atoms, 18 k-points): 17 s (bands at 37 k-points) and 19 s (bands at 74 k-points) on 16 vCPUs (Intel Xeon).", "r²SCAN single point with band energies (16 atoms, 18 k-points, bands at 15 k-points): 13 s on 4 vCPUs (AMD EPYC 9R45).", "r²SCAN+SOC single point with band energies, 3 runs (16 atoms, 18 k-points): from 27 s (bands at 38 k-points) to 2.8 min (bands at 177 k-points) on 16 vCPUs, summing to 4.6 min.", "r²SCAN+SOC single point with band energies, 3 runs (16 atoms, 18 k-points): from 1.8 min (bands at 137 k-points) to 3.1 min (bands at 136 k-points) on 16 vCPUs (Intel Xeon), summing to 7.2 min.", "BoltzTraP2, band interpolation and Boltzmann transport, 3 runs (16 atoms, 17 bands): from 13 s (411 irreducible k-points) to 16 s (645 irreducible k-points) on 4 vCPUs (AMD EPYC), summing to 44 s.", "BoltzTraP2, band interpolation and search for valleys (16 atoms, 17 bands, 242 irreducible k-points): 3 s on 4 vCPUs (Intel Xeon).", "Together these used 3.5 vCPU-hours."]}}